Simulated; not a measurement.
{"material": "amorphous Si₆₈Ge₃₂ oxide", "family": "silicate glasses and oxynitrides", "design": {"base": "Si", "second": "Ge", "second_percent": 32, "third": null, "third_percent": 0, "fourth": null, "fourth_percent": 0, "nitrogen": 0}, "nominal_atomic_percent": {"Ge": 10.67, "O": 66.67, "Si": 22.67}, "method": "One cell of this glass, which learned potentials quenched from the melt and DFT then relaxed. One cell's values scatter about the glass's. Springs kept the hot anions from pairing. So fast a quench leaves more disorder than a real glass has, and the composition may really crystallise or unmix. VASP then calculated the cells in r²SCAN+rVV10 at one k-point, without spin. A cell counts as relaxed if no force is over 0.15 eV/Å. A learned potential proposes how the ions follow a strain or a field, and directions in which it slides are pinned. That can leave one cell's modulus a fifth too high. The moduli are Voigt's averages, an upper bound. Neighbours are counted within 1.32 times the cation's usual distance to its three nearest anions, and their means are over the cations. The mean bond length averages each kind of bond's median. The formation energy is from the elements' crystals and molecules, whose runs had their own cutoff and k-meshes, with no correction. The electrons' responses are plain r²SCAN's. The spectrum is of independent electrons on a finer mesh, with the empty bands raised by HSE06's shift. Tauc's line is fitted where α is 30,000 to 200,000 per cm, and no gap is given where it ends well below the cells' lowest transitions. The index is at 633 nm, from ε∞ in a finite field, with that spectrum's dispersion.", "check_against_measurements": {"summary": "Against measurements on dense films and bulk glasses of oxides and oxynitrides, this method's mean error, and its root-mean-square error in a change, were: density 1% low and 5% (45 cases); Young's modulus 18% low and 21% (29 cases); index 1% high and 3% (34 cases); dielectric constant κ 3% low and 37% (76 cases); Tauc gap 13% low and 23% (31 cases, and 1 with no value). Over amorphous materials of all sorts, they were 1% high and 2% for 50 bond lengths, and 1% high and 13% for 53 coordination numbers. No formation energy or thermal conductivity was compared.", "properties": {"density": {"bar": "met", "least_change_taken_as_resolved": "12%"}, "Young's modulus": {"bar": "missed, with an error in a change of 21% (23% among films), against a bar of 11% and 64% for predicting no change", "least_change_taken_as_resolved": "26%"}, "refractive index": {"bar": "missed, with an error in a change of 4.1% among films, against a bar of 3.5% and 19% for predicting no change", "least_change_taken_as_resolved": "7%"}, "dielectric constant κ": {"bar": "missed, with an error in a change of 37% (45% among films), against a bar of 15% and 90% for predicting no change", "least_change_taken_as_resolved": "57%"}, "Tauc gap": {"bar": "missed, with an error in a change of 23%, against a bar of 9% and 39% for predicting no change", "least_change_taken_as_resolved": "26%"}, "mean bond length": {"bar": "missed, with an error in a change of 2.7% among films, against a bar of 2% and 22% for predicting no change", "least_change_taken_as_resolved": "4%"}, "mean coordination number": {"bar": "missed, with an error in a change of 13% (15% among films), against a bar of 10% and 69% for predicting no change", "least_change_taken_as_resolved": "17%"}}}, "atoms_in_the_cell": {"Ge": 10, "O": 66, "Si": 23}, "density_g_per_cm3": 2.722, "youngs_modulus_gpa": 54.782, "mean_coordination": 4.0, "mean_bond_length_angstrom": 1.66, "formation_energy_ev_per_atom": -2.555, "static_dielectric_constant": 4.286, "refractive_index": 1.519, "bulk_modulus_gpa": 34.838, "shear_modulus_gpa": 22.127, "electronic_dielectric_constant": 2.277, "hse06_gap_between_levels_at_gamma_ev": 5.662, "failures": [], "structure_from_the_learned_potential": {"cubic_cell_side_angstrom": 11.449, "positions_angstrom": {"Ge": [[6.778, 9.707, 2.546], [9.066, 6.175, 2.66], [6.787, 4.037, 3.53], [3.204, 9.984, 0.698], [3.385, 0.504, 5.811], [2.707, 2.553, 9.843], [0.27, 9.459, 1.279], [5.01, 4.493, 8.701], [7.208, 6.97, 8.923], [4.975, 2.978, 5.862]], "O": [[2.226, 0.581, 4.444], [0.922, 7.049, 4.66], [6.819, 11.43, 2.209], [3.293, 7.531, 3.623], [6.756, 9.097, 0.891], [3.595, 4.078, 9.675], [10.38, 6.681, 9.816], [9.258, 1.116, 2.662], [9.974, 2.275, 9.464], [9.571, 2.866, 0.644], [2.501, 5.023, 4.327], [10.814, 4.412, 10.568], [3.737, 2.853, 4.667], [9.999, 7.26, 3.603], [0.781, 8.387, 9.381], [10.688, 4.584, 8.085], [11.307, 9.847, 7.361], [3.529, 5.227, 0.863], [5.643, 6.135, 8.837], [8.15, 4.6, 10.946], [8.251, 4.992, 3.646], [1.112, 2.894, 9.154], [7.13, 8.552, 8.198], [4.67, 8.574, 7.448], [0.773, 8.603, 2.69], [4.942, 1.24, 6.217], [5.496, 4.847, 2.668], [5.524, 10.744, 8.657], [10.711, 10.637, 2.012], [8.517, 6.142, 8.093], [9.77, 0.48, 0.045], [9.069, 10.53, 6.142], [11.004, 9.358, 4.851], [6.39, 3.537, 9.159], [7.544, 0.641, 4.643], [3.482, 10.235, 5.983], [6.418, 3.682, 5.199], [1.359, 6.48, 11.105], [2.075, 1.269, 6.787], [3.732, 1.285, 9.18], [1.015, 2.852, 4.88], [2.347, 2.899, 2.586], [7.936, 7.161, 1.836], [4.159, 10.779, 10.951], [1.987, 8.305, 7.098], [6.516, 10.175, 6.242], [5.751, 6.506, 0.613], [1.187, 4.072, 0.691], [10.977, 7.171, 7.37], [3.425, 10.25, 2.456], [5.445, 8.807, 3.242], [5.756, 3.864, 0.243], [3.686, 8.296, 1.069], [10.916, 8.309, 0.261], [1.502, 6.123, 2.245], [9.995, 5.397, 1.404], [7.058, 2.514, 2.746], [11.204, 0.484, 5.622], [2.46, 1.96, 0.041], [7.869, 9.596, 3.939], [1.522, 10.189, 0.298], [2.979, 10.251, 8.597], [0.288, 1.607, 1.565], [4.475, 4.078, 7.104], [7.604, 1.991, 10.741], [7.664, 7.38, 10.556]], "Si": [[0.165, 7.435, 10.536], [6.959, 3.49, 10.67], [2.348, 3.434, 4.103], [11.343, 8.082, 3.957], [3.235, 9.304, 7.286], [5.116, 5.108, 1.099], [9.634, 4.417, 0.192], [1.537, 2.59, 1.233], [5.983, 9.533, 7.634], [4.101, 11.152, 9.366], [0.512, 8.418, 7.784], [10.664, 10.433, 5.993], [7.729, 10.582, 5.252], [7.01, 7.516, 0.566], [9.217, 1.842, 10.849], [11.065, 3.505, 9.264], [10.134, 6.123, 8.309], [2.086, 6.449, 3.714], [3.938, 8.672, 2.678], [10.379, 0.702, 1.571], [7.69, 1.064, 3.072], [1.925, 5.506, 0.828], [1.122, 1.317, 5.434]]}}, "structure_relaxed_by_dft": {"cubic_cell_side_angstrom": 11.4, "positions_angstrom": {"Ge": [[6.76, 9.675, 2.512], [9.046, 6.16, 2.646], [6.758, 4.042, 3.531], [3.192, 9.957, 0.7], [3.382, 0.484, 5.754], [2.693, 2.542, 9.791], [0.265, 9.416, 1.293], [4.973, 4.484, 8.673], [7.172, 6.94, 8.873], [4.974, 2.943, 5.852]], "O": [[2.204, 0.561, 4.396], [0.925, 7.012, 4.673], [6.781, 11.399, 2.175], [3.29, 7.502, 3.624], [6.724, 9.069, 0.859], [3.559, 4.083, 9.656], [10.316, 6.647, 9.766], [9.211, 1.133, 2.66], [9.924, 2.246, 9.404], [9.552, 2.836, 0.63], [2.539, 4.997, 4.325], [10.77, 4.386, 10.496], [3.75, 2.805, 4.637], [9.968, 7.252, 3.59], [0.771, 8.355, 9.359], [10.642, 4.56, 8.017], [11.259, 9.835, 7.362], [3.498, 5.209, 0.876], [5.596, 6.128, 8.807], [8.105, 4.576, 10.923], [8.237, 4.974, 3.63], [1.108, 2.867, 9.082], [7.125, 8.524, 8.149], [4.654, 8.524, 7.419], [0.806, 8.578, 2.705], [4.945, 1.198, 6.189], [5.463, 4.858, 2.678], [5.515, 10.703, 8.606], [10.637, 10.574, 2.036], [8.462, 6.092, 8.034], [9.728, 0.452, 0.049], [9.014, 10.496, 6.13], [10.972, 9.33, 4.861], [6.36, 3.527, 9.121], [7.485, 0.655, 4.619], [3.455, 10.164, 5.927], [6.41, 3.684, 5.205], [1.339, 6.452, 11.071], [2.082, 1.247, 6.75], [3.744, 1.301, 9.124], [1.024, 2.848, 4.859], [2.36, 2.885, 2.568], [7.909, 7.146, 1.829], [4.151, 10.747, 10.901], [1.969, 8.26, 7.071], [6.467, 10.114, 6.178], [5.724, 6.478, 0.596], [1.163, 4.04, 0.688], [10.912, 7.16, 7.33], [3.427, 10.228, 2.457], [5.441, 8.765, 3.218], [5.71, 3.835, 0.258], [3.655, 8.261, 1.065], [10.845, 8.26, 0.287], [1.473, 6.082, 2.264], [9.975, 5.382, 1.387], [7.005, 2.528, 2.721], [11.141, 0.502, 5.604], [2.444, 1.932, 0.03], [7.865, 9.569, 3.898], [1.506, 10.158, 0.306], [2.97, 10.218, 8.549], [0.294, 1.576, 1.579], [4.432, 4.039, 7.082], [7.558, 1.964, 10.708], [7.649, 7.342, 10.499]], "Si": [[0.143, 7.399, 10.502], [6.916, 3.463, 10.639], [2.365, 3.414, 4.086], [11.315, 8.059, 3.967], [3.22, 9.255, 7.248], [5.083, 5.091, 1.103], [9.603, 4.391, 0.186], [1.532, 2.563, 1.23], [5.967, 9.491, 7.585], [4.097, 11.117, 9.315], [0.501, 8.395, 7.764], [10.609, 10.408, 5.991], [7.69, 10.544, 5.216], [6.983, 7.487, 0.552], [9.172, 1.807, 10.79], [11.011, 3.476, 9.192], [10.078, 6.091, 8.253], [2.09, 6.417, 3.721], [3.926, 8.642, 2.674], [10.325, 0.689, 1.577], [7.639, 1.08, 3.05], [1.897, 5.476, 0.84], [1.119, 1.311, 5.403]]}}, "run_times": ["melt and quench on the learned potential PET-MAD-S 1.6 (with VASP's single points, to correct its pressure), 5 runs (102 atoms): 5,595 to 11,861 s each on 4 vCPUs (AMD EPYC).", "r²SCAN+rVV10 relaxation in VASP, 6 runs (99 to 102 atoms): 552 to 1,720 s each on 16 vCPUs (AMD EPYC, Intel Xeon).", "r²SCAN response to a field in VASP, 4 runs (99 to 102 atoms): 1,088 to 2,840 s each on 16 vCPUs (AMD EPYC, Intel Xeon).", "r²SCAN response to a field in VASP (again, by damped steps, as the Born charges had missed their sum rule), 3 runs (99 to 102 atoms): 1,404 to 6,089 s each on 16 vCPUs (AMD EPYC, Intel Xeon).", "r²SCAN+rVV10 force constants in VASP, 4 runs (99 to 102 atoms): 1,093 to 2,295 s each on 16 vCPUs (AMD EPYC, Intel Xeon).", "r²SCAN+rVV10 elastic constants in VASP, 6 runs (99 to 102 atoms): 1,538 to 4,290 s each on 16 vCPUs (AMD EPYC, Intel Xeon).", "HSE06 levels in VASP, 4 runs (99 to 102 atoms): 251 to 261 s each on 16 vCPUs (AMD EPYC).", "r²SCAN optical spectrum in VASP, 4 runs (99 to 102 atoms): 524 to 678 s each on 16 vCPUs (AMD EPYC, Intel Xeon).", "melt and quench on the learned potential PET-MAD-S 1.6 (99 atoms): 3,506 s on 4 vCPUs (Intel Xeon)."]}